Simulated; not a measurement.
{"material": "amorphous SiO₂/largely crystalline HfO₂ with an oxide layer of 75% Zr and 25% Dy", "family": "dipole layers between amorphous silica and largely crystalline hafnia", "design": {"dopant": "Dy", "codopant": "Zr", "share": 75}, "added_cations_1e14_per_cm2": {"Dy": 1.81, "Zr": 5.44}, "method": "Learned potentials made this structure. NEP89 quenched the two films, and PET-MAD relaxed them, and then, with every mass set to 25 u, melted the middle of the stack at 5000 K, held it at 3200 K for 4.5 ps, cooled it to 1400 K in 9 ps and then to 100 K, and relaxed it. r²SCAN in our DFT code at 500 eV (PAW, Γ point, dipole correction) then relaxed it for up to 12 steps, towards 0.12 eV/Å. Atoms tagged 0 stayed where the potentials put them, and those tagged 2 moved as one body. The undoped stacks' and crystalline oxides' values were calculated beforehand in our DFT code, with the same PAW files. A threshold shift is the vacuum step of a blank, which is the same stack with a layer of HfO₂, less this stack's. The learned potential is poor for open 4f shells, so it melted Y in place of Dy, and only the DFT relaxation tells the two apart. There Dy is trivalent, with its 4f electrons held in the core, so their levels are left out of the gap.", "check_against_measurements": "This method missed its check: for six elements, differences between mean shifts were 0.32 V off, where 0.25 was allowed and predicting no change gives 0.44. That supports a large change's direction, and not its size. The other quantities are unchecked. Measured with Dy alone, in other stacks: about −0.25 V from a 1 nm cap, of which an unknown share reached the interface (Van Elshocht et al., Journal of Vacuum Science and Technology B 27, 209, 2009). No measured shift was compared for Zr.", "limits": "There is no silicon channel, gate metal or fixed charge, and the layer was put at the interface by hand. The potentials have no explicit long-range electrostatics. PET-MAD's energies favour large dipoles more than r²SCAN's do, so it probably exaggerates differences between layers. The slab's free faces can set its gap. The melt's height is fixed by an assumed volume for each oxide, which the added thickness mostly repeats.", "note": "This is one small glass. Its step scatters from glass to glass by 0.6 to 1.2 V, depending on the layer, so only the mean of many is a prediction. A state's shares are as our DFT code divides it among the atoms, and another division would give other shares.", "caution": "Some of these results are doubtful; see the notes after them.", "zero_of_the_shifts": "The blank only adds HfO₂ to HfO₂, which should shift nothing, yet its vacuum step lies 0.26 ± 0.05 V from that of the stack with no layer, for an unknown cause. So the zero of these shifts is unsure by about that much, and those from the blank were mostly more negative than the measured ones. This layer's mean shift is negative from the blank and positive from the stack with no layer, so the calculation doesn't show which way it moves a threshold.", "threshold_shift_of_all_cells_V": {"mean": -0.199, "standard_error": 0.063, "cells": 128, "mean_from_the_stack_with_no_layer": 0.065}, "r2SCAN": {"vacuum_step_hafnia_less_silica_eV": -1.607, "slab_gap_eV": 3.848, "highest_filled_state_shares": {"O": 0.95, "Si": 0.04, "Hf": 0.0, "Dy": 0.0, "Zr": 0.01}, "lowest_empty_state_shares": {"O": 0.4, "Si": 0.0, "Hf": 0.6, "Dy": 0.0, "Zr": 0.0}, "threshold_shift_V": -0.234, "largest_force_left_eV_per_angstrom": 0.097, "dopants": {"Dy": {"effective_coordination_number": 6.32, "oxygen_bond_angstrom": 2.304, "share_of_its_oxygens_on_Si": 0.33, "share_of_its_oxygens_on_Hf": 0.83}, "Zr": {"effective_coordination_number": 4.82, "oxygen_bond_angstrom": 2.042, "share_of_its_oxygens_on_Si": 0.75, "share_of_its_oxygens_on_Hf": 0.29}}, "Si_O_Si_bridges": 36, "oxygens_on_one_Si": 24, "O_O_bonds": 0}, "structure_from_the_learned_potentials": {"cell_angstrom": [10.5, 10.5, 29.0], "elements": "O Si O Si O O Si Si O Si O Si O O O O Si O O O O Si Si O O O Si O O O O O Si O O O O Si O O O O Si O O Si Si Si O O O Si O O Si O O O O O O Si Si O O O O O Si Si Si Si O Hf O O Hf O O O Hf Hf O O O Hf O Hf O Hf O O Hf O O O O Hf O O O O O Hf Hf O O Hf Hf O O Hf Hf O Hf O O Hf O O O O O O O O Hf O Hf O Hf O O O O O O Hf O O O Hf Hf Hf O Dy O O Zr Zr O O O Dy O O O O O Zr Zr O O O O Zr Zr", "tags": "00111000011111000101011110011001010101110110101111110011011000000000001111222222211212111121222212111111212122222222212111122221112212121111211111111111111111111111111", "positions_angstrom": [[10.264, 2.8, 5.304], [2.263, 7.018, 6.848], [9.45, 7.775, 17.926], [9.152, 10.249, 10.341], [2.383, 8.912, 10.365], [3.798, 2.827, 8.093], [10.419, 5.594, 7.344], [8.931, 3.667, 5.812], [3.517, 6.931, 5.845], [9.233, 6.43, 16.943], [6.059, 1.957, 10.076], [3.067, 2.551, 9.573], [9.274, 6.561, 10.59], [5.998, 10.051, 10.928], [2.628, 7.058, 8.429], [5.298, 7.05, 7.669], [6.586, 6.3, 8.261], [5.297, 5.276, 15.144], [7.691, 7.498, 8.326], [0.29, 6.454, 12.988], [1.378, 5.684, 6.665], [4.198, 4.125, 14.86], [7.626, 1.747, 14.113], [9.572, 2.545, 9.934], [2.742, 0.938, 9.753], [4.754, 1.205, 6.152], [3.985, 2.627, 6.489], [8.036, 0.404, 9.404], [4.584, 3.066, 13.699], [5.816, 10.239, 8.122], [1.142, 0.468, 5.934], [10.222, 9.158, 13.898], [9.658, 3.0, 8.374], [6.588, 0.477, 14.153], [2.437, 2.69, 5.94], [5.589, 5.076, 12.022], [10.167, 6.987, 8.12], [0.098, 6.056, 11.42], [4.096, 6.902, 10.674], [9.458, 8.859, 9.673], [7.506, 3.908, 5.026], [1.46, 6.501, 10.675], [6.372, 0.459, 9.597], [3.308, 9.922, 7.244], [1.617, 3.245, 9.844], [5.055, 7.336, 6.082], [1.678, 10.238, 9.778], [9.074, 7.412, 9.211], [6.304, 5.744, 9.723], [10.428, 4.48, 11.483], [0.294, 0.111, 10.684], [5.599, 6.359, 11.065], [1.452, 8.335, 6.34], [1.031, 9.946, 8.34], [2.681, 7.332, 10.025], [3.893, 3.113, 10.801], [5.306, 8.948, 5.858], [6.506, 7.546, 11.663], [0.075, 5.88, 16.207], [5.923, 6.235, 5.216], [10.247, 4.506, 8.526], [1.723, 9.815, 6.919], [6.281, 4.722, 5.788], [6.855, 5.044, 7.277], [4.933, 3.802, 5.86], [8.547, 2.899, 7.195], [9.44, 5.187, 6.122], [0.447, 2.175, 7.789], [0.943, 2.064, 6.219], [4.836, 10.209, 6.816], [0.883, 9.387, 14.976], [0.366, 3.09, 10.856], [4.222, 7.755, 16.387], [0.698, 9.245, 18.562], [0.624, 6.352, 23.91], [0.619, 8.794, 23.972], [9.373, 2.406, 23.549], [2.369, 6.401, 21.952], [4.119, 6.351, 23.909], [2.37, 1.154, 21.968], [2.37, 7.647, 23.541], [4.091, 3.901, 18.428], [1.584, 0.262, 14.342], [9.37, 9.126, 22.159], [5.872, 5.068, 18.301], [5.872, 2.406, 23.549], [4.082, 0.078, 20.356], [5.766, 1.245, 19.89], [4.193, 2.582, 19.979], [2.397, 6.569, 19.729], [5.867, 6.405, 21.951], [4.008, 3.223, 16.259], [0.623, 4.988, 22.434], [2.37, 3.872, 22.152], [7.621, 8.794, 23.974], [0.621, 3.55, 23.968], [7.59, 10.457, 20.249], [9.37, 7.65, 23.542], [5.792, 10.318, 18.376], [2.199, 7.944, 18.167], [7.63, 5.186, 20.279], [2.735, 4.89, 14.621], [8.996, 2.545, 18.078], [9.427, 6.577, 19.908], [4.121, 10.24, 22.45], [7.554, 2.509, 20.18], [9.373, 6.402, 21.955], [7.6, 9.234, 18.544], [7.622, 10.242, 22.452], [5.872, 3.876, 22.154], [7.622, 1.108, 23.927], [2.371, 2.404, 23.55], [0.621, 10.24, 22.45], [9.374, 3.872, 22.15], [7.624, 4.988, 22.431], [0.624, 1.107, 23.926], [4.119, 8.792, 23.97], [9.354, 1.4, 19.912], [4.122, 1.106, 23.925], [0.554, 2.452, 19.874], [4.138, 5.274, 20.238], [5.999, 2.41, 18.061], [0.473, 2.328, 16.418], [5.872, 9.13, 22.162], [7.624, 3.551, 23.964], [5.871, 1.158, 21.968], [5.87, 7.648, 23.541], [0.69, 10.459, 20.285], [9.364, 1.171, 16.515], [7.551, 2.275, 15.7], [4.12, 4.988, 22.433], [2.37, 9.127, 22.159], [9.214, 1.23, 14.311], [9.372, 1.153, 21.969], [4.211, 7.748, 19.642], [7.619, 6.354, 23.905], [0.578, 5.267, 20.187], [2.414, 1.308, 19.848], [9.444, 0.006, 18.415], [7.683, 10.26, 16.672], [4.12, 3.549, 23.966], [7.488, 3.834, 18.701], [4.056, 8.924, 17.879], [5.884, 6.595, 19.731], [4.251, 0.087, 16.341], [2.487, 1.42, 16.251], [2.501, 5.167, 18.249], [9.092, 5.276, 18.172], [1.306, 6.232, 14.642], [6.047, 0.896, 16.436], [0.348, 9.937, 16.436], [2.5, 2.555, 18.188], [8.671, 10.196, 11.916], [0.648, 3.84, 18.168], [0.536, 7.8, 20.019], [7.372, 2.65, 12.849], [6.222, 7.823, 17.935], [1.796, 8.073, 15.105], [7.94, 6.528, 16.071], [10.496, 0.465, 12.922], [5.952, 7.046, 15.724], [6.217, 8.276, 14.241], [7.7, 7.736, 19.985], [0.629, 2.166, 12.145], [2.363, 10.476, 18.236], [5.561, 3.126, 11.853], [6.778, 9.271, 12.594]]}, "structure_after_r2SCAN": {"cell_angstrom": [10.5, 10.5, 29.0], "elements": "O Si O Si O O Si Si O Si O Si O O O O Si O O O O Si Si O O O Si O O O O O Si O O O O Si O O O O Si O O Si Si Si O O O Si O O Si O O O O O O Si Si O O O O O Si Si Si Si O Hf O O Hf O O O Hf Hf O O O Hf O Hf O Hf O O Hf O O O O Hf O O O O O Hf Hf O O Hf Hf O O Hf Hf O Hf O O Hf O O O O O O O O Hf O Hf O Hf O O O O O O Hf O O O Hf Hf Hf O Dy O O Zr Zr O O O Dy O O O O O Zr Zr O O O O Zr Zr", "tags": "00111000011111000101011110011001010101110110101111110011011000000000001111222222211212111121222212111111212122222222212111122221112212121111211111111111111111111111111", "positions_angstrom": [[10.264, 2.8, 5.304], [2.263, 7.018, 6.848], [9.386, 7.629, 17.556], [9.14, 10.304, 10.207], [2.366, 8.938, 10.371], [3.798, 2.827, 8.093], [10.419, 5.594, 7.344], [8.931, 3.667, 5.812], [3.517, 6.931, 5.845], [9.193, 6.283, 16.572], [6.122, 2.071, 9.895], [3.065, 2.574, 9.552], [9.242, 6.592, 10.58], [5.969, 10.193, 10.84], [2.628, 7.058, 8.429], [5.298, 7.05, 7.669], [6.586, 6.3, 8.261], [5.317, 5.134, 14.934], [7.691, 7.498, 8.326], [0.252, 6.443, 12.956], [1.378, 5.684, 6.665], [4.234, 3.998, 14.586], [7.591, 1.798, 13.9], [9.587, 2.538, 9.933], [2.755, 0.96, 9.75], [4.754, 1.205, 6.152], [3.985, 2.627, 6.489], [8.043, 0.448, 9.25], [4.694, 2.94, 13.458], [5.816, 10.239, 8.122], [1.142, 0.468, 5.934], [10.21, 9.113, 13.556], [9.658, 3.0, 8.374], [6.528, 0.541, 13.902], [2.437, 2.69, 5.94], [5.579, 5.178, 12.033], [10.167, 6.987, 8.12], [0.066, 6.071, 11.387], [4.067, 6.945, 10.676], [9.459, 8.885, 9.627], [7.506, 3.908, 5.026], [1.432, 6.53, 10.658], [6.388, 0.544, 9.497], [3.308, 9.922, 7.244], [1.625, 3.279, 9.813], [5.055, 7.336, 6.082], [1.693, 10.265, 9.755], [9.072, 7.429, 9.195], [6.253, 5.706, 9.701], [10.399, 4.496, 11.431], [0.275, 0.178, 10.582], [5.58, 6.412, 11.019], [1.452, 8.335, 6.34], [1.031, 9.946, 8.34], [2.656, 7.358, 10.015], [3.91, 3.164, 10.749], [5.306, 8.948, 5.858], [6.526, 7.635, 11.461], [0.108, 5.727, 15.982], [5.923, 6.235, 5.216], [10.247, 4.506, 8.526], [1.723, 9.815, 6.919], [6.281, 4.722, 5.788], [6.855, 5.044, 7.277], [4.933, 3.802, 5.86], [8.547, 2.899, 7.195], [9.44, 5.187, 6.122], [0.447, 2.175, 7.789], [0.943, 2.064, 6.219], [4.836, 10.209, 6.816], [0.848, 9.285, 14.664], [0.388, 3.115, 10.833], [4.165, 7.584, 16.051], [0.62, 9.075, 18.192], [0.544, 6.133, 23.515], [0.539, 8.574, 23.577], [9.294, 2.186, 23.154], [2.29, 6.182, 21.557], [4.04, 6.132, 23.514], [2.291, 0.934, 21.573], [2.29, 7.428, 23.146], [4.015, 3.738, 18.103], [1.574, 0.169, 14.084], [9.29, 8.907, 21.764], [5.797, 4.891, 17.933], [5.793, 2.186, 23.154], [4.0, -0.14, 19.949], [5.689, 1.042, 19.51], [4.121, 2.381, 19.631], [2.328, 6.401, 19.344], [5.788, 6.186, 21.556], [3.983, 3.068, 15.949], [0.543, 4.769, 22.038], [2.291, 3.652, 21.757], [7.542, 8.575, 23.579], [0.542, 3.331, 23.573], [7.514, 10.264, 19.873], [9.291, 7.43, 23.147], [5.731, 10.113, 17.997], [2.135, 7.796, 17.815], [7.557, 4.985, 19.894], [2.783, 4.742, 14.292], [8.97, 2.411, 17.769], [9.348, 6.395, 19.524], [4.041, 10.021, 22.055], [7.468, 2.321, 19.812], [9.294, 6.182, 21.56], [7.548, 9.066, 18.164], [7.542, 10.022, 22.057], [5.793, 3.657, 21.76], [7.542, 0.889, 23.532], [2.292, 2.184, 23.155], [0.541, 10.021, 22.055], [9.295, 3.652, 21.755], [7.545, 4.769, 22.036], [0.545, 0.887, 23.531], [4.039, 8.573, 23.575], [9.279, 1.241, 19.554], [4.043, 0.887, 23.53], [0.496, 2.26, 19.519], [4.057, 5.078, 19.86], [5.912, 2.225, 17.726], [0.428, 2.179, 16.099], [5.792, 8.911, 21.767], [7.545, 3.331, 23.569], [5.792, 0.938, 21.573], [5.79, 7.429, 23.146], [0.633, 10.258, 19.908], [9.32, 1.042, 16.223], [7.49, 2.257, 15.491], [4.041, 4.768, 22.038], [2.29, 8.907, 21.764], [9.137, 1.186, 14.09], [9.292, 0.933, 21.574], [4.163, 7.547, 19.235], [7.54, 6.134, 23.51], [0.486, 5.066, 19.788], [2.337, 1.129, 19.465], [9.371, -0.157, 18.08], [7.634, 10.155, 16.325], [4.041, 3.33, 23.571], [7.404, 3.644, 18.319], [3.959, 8.789, 17.506], [5.834, 6.409, 19.345], [4.193, -0.051, 15.993], [2.461, 1.318, 15.905], [2.436, 5.025, 17.865], [8.962, 5.133, 17.776], [1.398, 6.124, 14.486], [5.981, 0.766, 16.085], [0.234, 9.794, 16.1], [2.424, 2.425, 17.852], [8.625, 10.286, 11.761], [0.571, 3.694, 17.824], [0.461, 7.604, 19.64], [7.444, 2.725, 12.643], [6.227, 7.619, 17.537], [1.794, 8.014, 14.848], [7.976, 6.437, 15.602], [10.471, 0.487, 12.735], [5.951, 6.939, 15.424], [6.151, 8.311, 14.046], [7.631, 7.555, 19.617], [0.712, 2.215, 12.123], [2.271, 10.336, 17.823], [5.65, 3.224, 11.654], [6.764, 9.337, 12.441]]}, "notes_on_the_results": {"known_limit": "Where our DFT code holds a lanthanide's 4f shell in the core, it uses pslibrary's PAW files with an added f projector. That projector was set by agreement with VASP, so a repeat in VASP isn't wholly independent. "}, "run_times": ["melt and quench of 2 cells with the learned potential PET-MAD, 64 runs (167 atoms): 2,020 to 5,222 s each on 4 vCPUs (AMD EPYC, Intel Xeon).", "r²SCAN relaxation in our DFT code, 128 runs (167 atoms): 122 to 805 s each on 16 vCPUs (AMD EPYC, Intel Xeon).", "HSE06 single point in our DFT code, 4 runs (167 atoms): 458 to 646 s each on 16 vCPUs (AMD EPYC)."]}